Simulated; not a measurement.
{"formula": "BaAu2P4", "space_group": "Fddd", "property": "point defect", "of": {"defect": "N on P's site"}, "method": {"name": "r²SCAN supercell at one k-point, searched from several starting structures in PBEsol, corrected for its size, and set against HSE06's band edges", "program": "VASP 6.6.1, with our DFT code for the band edges and the permittivity, and pydefect 0.10.1 for the correction", "known_error": "This sort of defect wasn't checked systematically, but donors' levels deeper than 0.1 eV were 0.4 eV from measured ones on average, and anion vacancies' 0.6 eV; formation energies were 0.5 eV off for Schottky and Frenkel pairs, nearly all in halides, and a like calculation of neutral oxygen vacancies was 0.8 eV off."}, "notes": ["Charges from +2 to −2 were calculated, in a supercell of 56 atoms whose images lie 11.1 Å apart. There, at one mean-value k-point, away from Γ, VASP relaxed 13 defect structures with PBEsol, and then, with r²SCAN, the best at each charge that the defect held. A relaxation stops, often at its first step in the second functional, once it is predicted to gain under 4 meV more in the first or 8 meV in the second, and that gain is counted. One that runs out of steps may have up to 50 meV left. The size correction (after Kumagai and Oba) uses a static permittivity of 14 to 24 by axis.", "N₂ is taken as no richer than at 1000 K and 1 bar, and all else is at 0 K.", "An electron that might trap itself beside it wasn't sought. Only the nearest neighbours are listed, so longer bonds may be left out."], "caution": "Some of these results are doubtful; see the notes after them.", "structure": {"origin_choice": 2, "cell": {"a": 6.456, "b": 9.061, "c": 22.313}, "sites": [["Ba", "8a", 0.125, 0.125, 0.125], ["Au", "16g", 0.125, 0.125, 0.2892], ["P", "32h", 0.0638, 0.0116, 0.546]], "relaxed_in": "r²SCAN", "starting_structure": "a measured one from the Crystallography Open Database"}, "values": {"host_band_gap_eV": 0.69, "stable_charges": [0], "transition_levels": [], "formation_energy_with_fermi_level_at_valence_band_top_eV": {"+1": 1.91, "0": 1.6}, "formation_energy_with_fermi_level_in_mid_gap_eV": 1.6, "growth_for_these_energies": {"favours_the_defect": "most", "chemical_potentials_from_elements_at_0_K_eV": {"N": -1.03, "P": -0.32}, "in_equilibrium_with": ["elemental Au", "N₂ gas at 1000 K and 1 bar", "solid BaAuP from the Materials Project"]}}, "ground_state": {"method": "r²SCAN", "program": "our DFT code", "energy_above_hull_meV_per_atom": 0, "magnetic_order": "none"}, "notes_on_the_results": {"notes": ["Aligned by the mean electrostatic potential, HSE06's valence-band top lies 0.24 eV below r²SCAN's, and its conduction-band bottom 0.01 eV below r²SCAN's, whose gap is 0.46 eV with the supercell's settings. These values leave out spin–orbit coupling, which widens the ground state's gap by 0.05 eV. Unless it is said below, a deep level stays put while those edges move, so its depth changes by that edge's shift.", "The defect is neutral at every Fermi level, with no level in the gap. No positive state was found to be stable in the gap (though the crossing (+1/0) lies only 0.31 eV inside the valence band).", "At a charge of 0, it has 2 P at 1.71 to 1.74 Å and 1 Au at 2.12 Å, where P had 2 P at 2.21 Å and 1 Au at 2.36 Å, and lies 0.5 Å off the site.", "These numbers aren't settled, and are only for information. With the Fermi level at the valence-band top, the formation energy came out at 2.91 eV at a charge of +2.", "The remaining notes are on the crystal's structure and ground state.", "In r²SCAN, a gap as narrow as this crystal's is often half the real one, or less."]}, "run_times": {"this_property": ["Our DFT code, r²SCAN single point (14 atoms, 32 k-points): 8 s on 4 vCPUs (AMD EPYC).", "Our DFT code, HSE06 single point with band energies (14 atoms, 63 k-points, bands at 5 k-points): 3.9 min on 16 vCPUs (AMD EPYC).", "Our DFT code, r²SCAN single point with band energies (14 atoms, 72 k-points, bands at 4 k-points): 14 s on 4 vCPUs (AMD EPYC).", "Our DFT code, r²SCAN DFPT Γ-point phonons, permittivity and Born charges with their ground state (14 atoms, 96 k-points, 280-point k-mesh for the density and further k-points of its own for the field's response): 2.0 min on 16 vCPUs (AMD EPYC).", "Our DFT code, r²SCAN DFPT Γ-point phonons with their ground state (14 atoms, 297 k-points): 1.8 min on 16 vCPUs (AMD EPYC).", "pydefect, finite-size charge corrections, 28 runs: 2 to 6 s each on 4 vCPUs (AMD EPYC), summing to 99 s.", "Its runs, timed or not, include those on the perfect crystal, and any on an element, but not those behind its hull of competing phases."]}}